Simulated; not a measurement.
{"formula": "Sr3ErRhO6", "space_group": "R-3c", "property": "band gap", "method": {"name": "HSE06, without phonons or spin–orbit coupling", "program": "our DFT code"}, "notes": ["If this gap lies between the filled and the empty d levels of Rh, excitations within that shell can absorb light far below it.", "HSE06's band edges were sought on its k-mesh, at points where the ground state's bands lie at or near their edges, and where its own levels pointed to a narrower gap. So a place that symmetry doesn't fix is usually taken from those bands, and is only rough.", "Real 4f levels can lie within the gap, and absorb light below it.", "Coordinates of k are in the reciprocal axes of the conventional cell.", "The remaining notes are on the crystal's structure and ground state.", "Er is calculated as trivalent, with its 4f electrons held in the core, so their moment and levels are left out. Its PAW file is pslibrary's, regenerated with an added f projector that was set by agreement with VASP."], "structure": {"cell": {"a": 9.762, "c": 11.264}, "sites": [["Sr", "18e", 0.3694, 0, 0.25], ["Er", "6a", 0, 0, 0.25], ["Rh", "6b", 0, 0, 0], ["O", "36f", 0.022, 0.1778, 0.3863]], "relaxed_in": "r²SCAN", "starting_structure": "a calculated one from the Materials Project"}, "values": {"band_gap_eV": 4.1, "gap_type": "indirect", "valence_top_at": "Γ", "conduction_bottom_at": "near k = (0.46, 0, 0.22)", "least_direct_gap_eV": 4.17, "least_direct_gap_at": "Γ"}, "ground_state": {"method": "r²SCAN", "program": "our DFT code", "energy_above_hull_meV_per_atom": 0, "band_gap_eV": 2.67, "magnetic_order_without_4f_moments": "none"}, "notes_on_the_results": {"on_the_method": {"known_error": "In our tests on 13 compounds of Ru, Rh or Os without moments, to which it gave under 2.3 eV, HSE06's gap was always wider than the measured one, by 0.35 eV on average."}}, "run_times": {"this_property": ["Our DFT code, HSE06 single point with band energies (22 atoms, 32 k-points, bands at 1 k-point): 78 s on 16 vCPUs (AMD EPYC)."]}}